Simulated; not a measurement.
{"formula": "Ge3N4", "space_group": "P6_3/m", "property": "point defect", "of": {"defect": "Al on Ge's site"}, "method": {"name": "r²SCAN supercell at one k-point, searched from several starting structures in PBEsol, relaxed in VASP, given its energies by single points in our DFT code, corrected for its size, and set against HSE06's band edges", "program": "VASP 6.6.1 for the supercells' structures, with our DFT code for their energies, our DFT code for the band edges and the permittivity, and pydefect 0.10.1 for the correction", "known_error": "Twenty-four acceptors' levels were 0.26 eV from measured ones on average, and mostly too deep, and localised holes were up to 0.8 eV too deep; formation energies were 0.5 eV off for Schottky and Frenkel pairs, nearly all in halides, and a like calculation of neutral oxygen vacancies was 0.8 eV off. All those tests but the oxygen vacancies' had VASP's energies for the supercells, and not our DFT code's. The cells weren't relaxed again in our DFT code, which would usually change the energies only slightly. A capture's relaxation and emission peak are more sensitive to that."}, "notes": ["Charges from +1 to −1 were calculated, in a supercell of 84 atoms whose images lie 10.1 Å apart. There, at one mean-value k-point, away from Γ, VASP relaxed seven defect structures with PBEsol, and then, with r²SCAN, the best at each charge that the defect held. A relaxation stops, often at its first step in the second functional, once it is predicted to gain under 4 meV more in the first or 8 meV in the second, and that gain is counted. One that runs out of steps may have up to 50 meV left. The size correction (after Kumagai and Oba) uses a static permittivity of 9.2 to 9.4 by axis.", "The remaining notes are on the crystal's structure and ground state.", "The gap in r²SCAN is typically 20 to 30% too narrow, by our tests."], "caution": "Some of these results are doubtful; see the notes after them.", "structure": {"cell": {"a": 8.044, "c": 3.08}, "sites": [["Ge", "6h", 0.1714, 0.4063, 0.25], ["N", "2c", "1/3", "2/3", 0.25], ["N", "6h", 0.3306, 0.3028, 0.25]], "relaxed_in": "r²SCAN", "starting_structure": "a calculated one from the Materials Project"}, "values": {"host_band_gap_eV": 3.7, "stable_charges": [0, -1], "further_charges_may_be_stable": true, "transition_levels": [{"charges": "0/-1", "above_valence_band_eV": 0.94, "below_conduction_band_eV": 2.77, "kind": "hole localised at the defect"}], "formation_energy_with_fermi_level_at_valence_band_top_eV": {"0": 1.61, "-1": 2.54}, "formation_energy_with_fermi_level_in_mid_gap_eV": 0.69, "growth_for_these_energies": {"chemical_potentials_from_elements_at_0_K_eV": {"Al": -2.98, "Ge": 0.0}, "in_equilibrium_with": ["elemental Ge", "solid AlN from the Materials Project"]}, "unpaired_electrons": {"0": 1, "-1": 0}, "capture_of_a_carrier": {"charge_before": 0, "captures": "electron", "zero_phonon_line_eV": 2.77, "relaxation_energy_eV": 0.73, "mean_phonon_energy_meV": 62, "huang_rhys_factor": 11.7, "classical_barrier_to_nonradiative_capture_eV": 1.41, "emission_peak_if_radiative_eV": 2.03, "emission_width_at_300_K_eV": 0.55}}, "ground_state": {"method": "r²SCAN", "program": "our DFT code", "energy_above_hull_meV_per_atom": 0, "magnetic_order": "none"}, "notes_on_the_results": {"notes": ["Aligned by the mean electrostatic potential, HSE06's valence-band top lies 0.63 eV below r²SCAN's, and its conduction-band bottom 0.33 eV above r²SCAN's, whose gap is 2.74 eV with the supercell's settings. Unless it is said below, a deep level stays put while those edges move, so its depth changes by that edge's shift.", "The formation energies and levels are from single points in our DFT code with r²SCAN, at the same k-point, on the structures that VASP relaxed: the perfect cell's and the defect's at charges of +1, 0 and −1, and also as the trapped hole distorts it. The elements' energies are our DFT code's too, as the chemical potentials are. The structures, the spins, the orbitals that decide which states count and the relaxation that follows a capture are VASP's. So are r²SCAN's own gap and band edges above, and the energy by which the perfect crystal traps a carrier, which therefore compares only roughly with the energies here.", "At the level (0/−1) the hole is localised on a single N (one with 1 Al and 2 Ge neighbours). Its energy is taken from the orbital that it empties, in the distorted cell with that orbital filled, since r²SCAN would spread it out, and moves with the valence-band top from r²SCAN to HSE06. It isn't known whether the defect can turn positive, since no starting structure put a second hole into the first one's distortion.", "At a charge of −1, it has 4 N at 1.83 Å, where Ge had 4 N at 1.84 Å. At a charge of 0 the defect has the localised hole. 56% of its orbital is on one N, with 23% in all on two more N nearby. The first N's 2 bonds to Ge, of 1.81 Å, lengthen by 0.07 Å, and its bond to Al, of 1.82 Å, lengthens by 0.08 Å. Farther out, two N at 3.11 Å move most, by 0.19 Å inwards.", "By these energies the crystal can't form from N₂ at 1000 K and 1 bar (−1.03 eV for N), so the growth that needs the least of that gas is taken, whether or not it is the best.", "At a charge of 0 the defect can capture an electron from the conduction-band bottom, which frees 2.77 eV. The atoms then move, by 1.6 amu^½ Å in mass-weighted distance, and give 0.73 eV to phonons, so the emission peaks at 2.03 eV. Of that relaxation, 0.20 eV is the correction for the cell's size, mostly for the ions' polarisation beyond it. The motion and its forces are only those within the cell. By the forces that set off that motion, the phonons' mean energy is 62 meV, and so the Huang–Rhys factor is 12. That makes the band 0.50 eV wide at half its height in the cold, and 0.55 eV at 300 K. The two states' parabolas cross 1.4 eV up, which is the classical barrier to capture without light. Any error in HSE06's gap passes into these energies. Stiff modes rule the phonons' mean energy, so the Huang–Rhys factor is a lower bound. In our tests in GaN, this method's emission peaks were 0.15 to 0.9 eV too low.", "By this method a hole also traps itself in the perfect crystal, by 0.29 eV, so no more than the rest of its depth binds it to the defect.", "With the Fermi level less than 1.16 eV below the conduction-band bottom its energy is below zero, so it would form until it had pushed the Fermi level back.", "Only the nearest neighbours are listed, so longer bonds may be left out. HSE06 often makes so wide a gap too narrow, by a few tenths of an eV or, in the widest, by over 2 eV, so levels may lie further from one edge or both than is given, and one just inside the true gap may be missed. The edges' error also passes into the formation energies of charged states, and of those with a shallow or localised carrier."]}, "run_times": {"this_property": ["Our DFT code, r²SCAN single point, 6 runs: from 7 s (14 atoms, 72 k-points) to 2.3 min (84 atoms, 1 k-point, spin-polarised) on 4 vCPUs, summing to 7.3 min.", "Our DFT code, HSE06 single point (14 atoms, 72 k-points): 19 s on 16 vCPUs (AMD EPYC).", "Our DFT code, r²SCAN single point with band energies, 2 runs (14 atoms, 160 k-points): 11 s (bands at 4 k-points) and 23 s (bands at 16 k-points) on 4 vCPUs.", "Our DFT code, r²SCAN DFPT Γ-point phonons, permittivity and Born charges with their ground state (14 atoms, 144 k-points, further k-points of its own for the field's response): 40 s on 16 vCPUs (AMD EPYC).", "pydefect, finite-size charge corrections, 12 runs: 2 to 3 s each on 4 vCPUs, summing to 27 s.", "Its runs, timed or not, include those on the perfect crystal, and any on an element, but not those behind its hull of competing phases."]}}